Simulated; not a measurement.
{"formula": "Sr3Mn2O7", "space_group": "I4/mmm", "property": "orbital make-up of the electronic states", "method": {"name": "r²SCAN+U (U = 1.7 eV on Mn), with Löwdin's projections of the states", "program": "our DFT code", "known_error": "In our tests on eleven compounds of Cr to Ni, VASP's U, which acts on other orbitals than our DFT code's, gave the d states 1 to 9 points more of the valence edge, in one made the lowest empty state another band's, and moved the d states' centre up by up to 0.4 eV and the anion's p down by up to 0.6 in the five where those were compared, while another choice of orbitals often changes a share by 10 to 60% of itself."}, "notes": ["Our DFT code projects the states on free atoms' orbitals, made orthogonal by Löwdin's method, and our own script averages over energy, so counts and shares are approximate.", "A shell's centre is the mean energy of the middle 80% of its filled states, over all its element's atoms, and its marks are the means around their 10% and 90% points. Its count includes its share of the bonds, so a formally empty shell has one too.", "What a shell has below the lowest energy that is counted, as in the 2s bands of N, O and F, is left out, so its count can be short.", "Energies are from the valence-band top, and states are counted down to −12 eV. A shell may have gaps between its marks, so its centre is a mean and needn't be a level. Weight in a distant band can pull a mark far out, and the centre too.", "The U lowers the filled states of the shell that it acts on and raises the empty ones, so these figures depend on its size.", "The shares of the highest filled and the lowest empty state are means over any states that are degenerate with them. Those within 0.3 eV can differ, since a flatter band nearby can outweigh that state.", "The rest of the states lies in shells that aren't named, such as most elements' outer s, or in no orbital, as between the atoms. Most metals' empty p shells aren't projected on, so their neighbours' counts and shares take in part of that weight.", "The empty d shell of Sr is projected on for the shares, and not for the counts.", "The d shell of Sr is wide enough to take in part of the neighbours' states, so its weight in the filled states can be too high.", "The remaining notes are on the crystal's structure and ground state.", "In our tests on oxides, the gap in r²SCAN with a U missed measured ones by 0.5 eV on average, and was about as often too wide as too narrow.", "r²SCAN+U can choose the wrong magnetic order, or give one to a crystal that really has none."], "values": {"filled_shells": {"Mn 3d": {"electrons_per_atom": 4.8, "centre_eV": -4.08, "lower_mark_eV": -5.4, "upper_mark_eV": -1.1}, "O 2p": {"electrons_per_atom": 5.1, "centre_eV": -2.14, "lower_mark_eV": -4.9, "upper_mark_eV": -0.4}}, "shares_within_0.3_eV_of_the_valence_band_top_percent": {"O 2p": 94, "Sr 4d": 2, "Mn 3d": 2, "the rest": 1}, "shares_within_0.3_eV_of_the_conduction_band_bottom_percent": {"Mn 3d": 79, "O 2p": 11, "Sr 4d": 1, "the rest": 9}, "shares_of_the_highest_filled_state_percent": {"O 2p": 98, "Sr 4d": 1, "the rest": 1}, "shares_of_the_lowest_empty_state_percent": {"Mn 3d": 85, "O 2p": 5, "Sr 4d": 1, "the rest": 9}}, "structure": {"cell": {"a": 3.796, "c": 20.079}, "sites": [["Sr", "2a", 0, 0, 0], ["Sr", "4e", 0, 0, 0.1835], ["Mn", "4e", 0, 0, 0.4035], ["O", "2b", 0, 0, 0.5], ["O", "4e", 0, 0, 0.3085], ["O", "8g", 0, 0.5, 0.0957]], "relaxed_in": "r²SCAN+U (U = 1.7 eV on Mn)", "starting_structure": "a calculated one from the Materials Project"}, "ground_state": {"method": "r²SCAN+U", "program": "our DFT code", "energy_above_hull_meV_per_atom": 13, "magnetic_order": "antiferromagnetic"}, "run_times": {"this_property": ["Our DFT code, r²SCAN+U single point with density of states, 2 runs (24 atoms, 5×5×5 k-mesh, 11×11×11 k-mesh for the density of states, spin-polarised): 62 to 78 s each on 16 vCPUs (AMD EPYC).", "Of these, the runs added for the analysis of the shells used 21 vCPU-minutes.", "Of these, the runs added for the analysis of the band edges used 17 vCPU-minutes."]}}